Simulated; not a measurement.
{"material": "amorphous Si₆₁Y₂₆Al₁₃ oxide", "family": "silicate, aluminate and oxynitride glasses", "design": {"Al": 13, "Mg": 0, "Sr": 0, "La": 0, "Y": 26, "Sc": 0, "Ta": 0, "Ti": 0, "nitrogen": 0}, "nominal_atomic_percent": {"Si": 21.75, "Y": 9.27, "Al": 4.63, "O": 64.35}, "method": "A learned potential (a NEP fitted to r²SCAN) cooled 16 melts of about 401 atoms from 3862 K at 7 K/ps in LAMMPS. Anions were kept from pairing in the melts, and any percentage of N in the name is of the anions. The densities and neighbours are the potential's, at 300 K, over the 16 that stayed amorphous. The mean coordination counts the anions around a cation, which lie within 2.4 Å of Al, 2.1 Å of Si and 3 Å of Y. The neighbours are counted in the same way. The rest are means over small cells, which the potential quenched faster. r²SCAN in the DFT code relaxed the atoms without spin, in a cell whose volume the potential had set, and HSE06 was run on the result. A gap lies between a cell's highest filled and lowest empty levels at Γ, so tail and defect states count. The formation energy is from the elements' crystals and O₂ and N₂ molecules, with no correction. The quench is many orders of magnitude faster than any real melt's, and the glass has no hydrogen or pores, so a deposited film may be denser or lighter. This composition may crystallise or unmix when it is really melted.", "check_against_measurements": {"summary": "This method's density was compared with 56 measurements on bulk silicate, aluminate and oxynitride glasses, of which 23 were new after the potential's last refit. It was 4% low on average and 11% low at worst, in the only glass with Ta, and a change between two glasses was off by 3.7% (root mean square). Only one glass had Ti, and every one with nitrogen also had Mg, Sr, Sc, Y or La. The number density is the same quantity over the known mean mass, so it has the same errors. No deposited film was compared, and nor was any gap, formation energy or coordination number.", "properties": {"density": {"bar": "met", "least_change_taken_as_resolved": "8%"}, "number density": {"bar": "met", "least_change_taken_as_resolved": "8%"}}}, "density_g_per_cm3": {"mean": 3.062, "standard_error": 0.01}, "atoms_per_nm3": {"mean": 71.225, "standard_error": 0.248}, "mean_coordination": {"mean": 4.647, "standard_error": 0.007}, "formation_energy_ev_per_atom": {"mean": -3.167, "standard_error": 0.008}, "r2scan_gap_ev": {"mean": 4.853, "standard_error": 0.121}, "hse06_gap_ev": {"mean": 5.951, "standard_error": 0.117}, "each_glass_density_g_per_cm3": [3.042, 3.085, 3.042, 3.069, 3.012, 3.136, 3.053, 3.046, 3.044, 3.003, 3.018, 3.122, 3.068, 3.073, 3.043, 3.134], "neighbours": {"Al": {"O": {"number": 4.151, "distance_angstrom": 1.782}}, "Si": {"O": {"number": 4.004, "distance_angstrom": 1.632}}, "Y": {"O": {"number": 6.404, "distance_angstrom": 2.373}}}, "small_cells": {"asked": 6, "relaxed": 6, "with_hse06": 6, "whose_relaxation_ended_early": 0, "with_crystalline_order": 0}, "run_times": ["a learned potential's quench at 7 K/ps in LAMMPS, 4 melts to a run, 4 runs (401 atoms): 2,961 to 3,588 s each on 4 vCPUs (AMD EPYC).", "a learned potential's quench of 6 small cells in LAMMPS (81 atoms): 207 s on 4 vCPUs (AMD EPYC).", "r²SCAN relaxation, 6 runs (79 to 84 atoms): 24 to 106 s each on 16 vCPUs (AMD EPYC, Intel Xeon).", "r²SCAN single point, 6 runs (79 to 84 atoms): 8 to 12 s each on 16 vCPUs (Intel Xeon).", "HSE06 single point, 6 runs (79 to 84 atoms): 21 to 36 s each on 16 vCPUs (Intel Xeon)."]}